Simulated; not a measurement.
{"formula": "TaNiP2", "space_group": "Pnma", "property": "optical response and colour of a metal", "method": {"name": "r²SCAN", "program": "dft", "known_error": "In our tests on 21 metals, its reflectance near 633 nm missed the measured one by 4 percentage points in the median, but by 19 to 28 in copper, TiN and AuAl₂, and in an earlier test by 38 in VN."}, "notes": ["The spectrum is that of independent particles, without local fields or spin–orbit coupling. The free electrons' damping isn't calculated, but taken as 0.1 eV. The transitions between bands are smeared by 0.1 eV, and their lifetimes, which would smooth peaks and dips, are left out.", "A reflectance is a flat surface's at normal incidence, and the colour is that of its mirror reflection in daylight. They and ε are means over polarisations. The film is free-standing and has that mean ε, and the sunlight is AM1.5G. The sphere is far smaller than the wavelength, and a value for a range is a mean over photon energy.", "The lowest plasmon is taken as the first energy at which ε₁ rises through zero with an ε₂ under 2, or under 5 if that zero is sharp. The strongest peak of energy loss can lie far higher. Over 8 eV ε₁ often grazes zero, so the plasmon can be many eV wide, and another zero could have counted. Its energy hasn't been tested against measurement."], "values": {"unscreened_plasma_energy_of_free_electrons_eV": 2.86, "least_unscreened_plasma_energy_over_polarisations_eV": 2.37, "polarisation_of_plasmon_and_onset": "along a", "lowest_plasmon_eV": 22.11, "interband_onset_eV": null, "reflectance_percent": {"450 nm": 45, "550 nm": 48, "633 nm": 50, "650 nm": 50}, "permittivity_at_633_nm": {"ε1": 3.5, "ε2": 19}, "interband_ε2": {"0.5 eV": 47, "0.75 eV": 40, "1 eV": 35, "1.25 eV": 32, "1.5 eV": 27, "2 eV": 18, "3 eV": 14, "5 eV": 14}, "colour_CIELAB": {"L*": 75, "a*": 1, "b*": 3, "C*": 3}, "sunlight_absorbed_by_an_opaque_piece_percent": 47, "daylight_through_a_10_nm_film_percent": 26, "width_of_hyperbolic_range_eV": 0.0, "absorption_of_a_small_sphere_in_water_um2_per_um3": {"400 to 700 nm": 13, "700 to 1350 nm": 4.6}, "mean_interband_ε2_from_800_to_2500_nm": 35}, "structure": {"cell": {"a": 5.401, "b": 3.327, "c": 12.148}, "sites": [["Ta", "4c", 0.0136, 0.25, 0.1702], ["Ni", "4c", 0.0207, 0.25, 0.414], ["P", "4c", 0.1397, 0.25, 0.6904], ["P", "4c", 0.1934, 0.25, 0.9642]], "relaxed_in": "r²SCAN", "starting_structure": "a calculated one from the Materials Project"}, "ground_state": {"method": "r²SCAN", "program": "dft", "energy_above_hull_meV_per_atom": 8, "magnetic_order": "none"}, "notes_on_the_results": {"notes": ["The free electrons' plasma energy is 2.86 eV (3.2 along a, 2.9 along b and 2.4 along c). The plasmon is given for light polarised along a, where the crystal conducts best. That polarisation's ε₁ first rises through zero at 0.64 eV, but with an ε₂ of 36 that is too damped to count as a plasmon. The lowest zero that is sharp, or has little loss, is the plasmon at 22.11 eV.", "For light polarised along a, the ε₂ of the transitions between bands is already over 1 at 0.3 eV, the lowest energy that is looked at, so no onset is given. A clear window, in which it stays under 1 just above the plasmon, is looked for only where the plasmon lies under 5 eV.", "At 633 nm, by axis, ε is 5.5 + 17i along a, −2.0 + 24i along b and 7.1 + 16i along c. Depending on the polarisation, it reflects 47% along a, 58% along b and 45% along c, a contrast of 13 points.", "The absorption of a small sphere of it in water has no strong, clear peak between 0.5 and 5 eV, but rises to 31 μm² per μm³ by 5 eV. The sphere's plasmon needs ε₁ near −3.5 and a small ε₂.", "From 1.63 eV to 2.46 eV, ε₁ is negative for one polarisation and positive for another, and that is the widest of several such stretches. But to count as hyperbolic it has to be larger in size than ε₂ in both, and no such range is 0.05 eV wide. Within that stretch it comes nearest at 1.80 eV, where ε is 4.3 + 19i along a, −2.7 + 27i along b and 5.6 + 17i along c."]}, "run_times": {"this_property": ["r²SCAN single point with independent-particle optics (16 atoms, 264 k-points, 108 empty bands): 34 min on 4 vCPUs (AMD EPYC)."]}}